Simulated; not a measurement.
{"material": "amorphous Ca₀.₇Si₀.₃O₁.₃ on InP", "family": "amorphous insulators on silicon, germanium and other cubic channels", "design": {"channel": "InP", "host": "Ca", "guest": "Si", "share": 0.3, "nitrogen": 0}, "what": "one periodic stack of amorphous Ca₀.₇Si₀.₃O₁.₃ and InP(001), with two interfaces", "formula": "Ca47In48O99P40Si20", "method": "A stack is periodic, with two abrupt interfaces on InP(001), and has no native oxide, interlayer, hydrogen or fixed charge. Both of the channel's faces end in In. The insulator has just enough extra anions to take the electrons of the faces' cut bonds. The insulator was melted and quenched between the faces by the learned potential PET-MAD, with every mass set to 25 u, under restraints that keep the channel whole, its back bonds free of anions, the anions apart and the film unpolarised. Then r²SCAN relaxed it for up to about eight steps at one k-point, with the channel's inner planes held, and lined up the two sides by the potentials at their atoms. The insulator's edges are medians over 6 cells of the glass alone, which PET-MAD quenched and r²SCAN relaxed. They are from PBE0 with 1/ε∞ of exact exchange, in one snapshot of PET-MAD's zero-point and 300 K vibrations. The channel's edges are HSE06's at r²SCAN's lattice, with the valence edge raised as spin–orbit coupling raises r²SCAN's. The code is our DFT code, but for the channel's lattice and spin–orbit shift and the glass's ε∞, which are VASP's.", "check_against_measurements": {"summary": "This method failed its check, against internal photoemission from one group on 12 channels and photoemission from seven groups on silicon. Between channels, a change in the insulator's conduction edge over the channel's valence edge was 0.68 eV off (root mean square), where 0.5 was allowed and predicting no change gives 0.70. A change of insulator was 0.69 eV off for electrons, against 0.64, and 0.87 for holes, against 0.92. Without silica, both were about twice as far off as predicting no change. Against internal photoemission, the conduction edges of insulators other than silica lay 0.5 eV too low on silicon, on average, and 0.5 eV too high on germanium. Barriers for holes were 0.7 eV too high on average, and Al₂O₃'s and HfO₂'s on silicon 0.9 to 2.3 eV too high. Nine of the alloy channels weren't compared, SiGe among them. The channel's gap, which the barrier for electrons subtracts, is unchecked, as are the density, the permittivity and the bonds.", "properties": {}}, "caveats": ["The potential feels no long-range field, and it sets where the ions near the interface end up, and so the interface's dipole. Melting eight pairs again in r²SCAN moved their mean barriers by up to 0.7 eV, and the standard errors leave that out.", "A stack has a gap if r²SCAN gives it over 0.3 eV at its one k-point. The others are averaged in, and the mean is unsound if they are the majority.", "By our own rule, a cell is partly crystallised if its cations' strongest Bragg peak is over half a perfect crystal's. Glassy ones have 0.15 to 0.4 of it, and some lie between.", "The hybrid's gaps of these glasses can miss those of real films by about 2 eV either way. Silica's is 9.9 eV against a measured 8.9 (Afanas'ev and Stesmans, 2000)."], "this_stack": {"electron_barrier_ev": 3.374, "hole_barrier_ev": 1.637, "r2scan_gap_at_one_k_point_ev": 1.428}, "mean_of_all_stacks": {"electron_barrier_ev": 2.895, "hole_barrier_ev": 2.113, "percent_with_a_gap": 90.0}, "partly_crystallised": false, "strongest_bragg_peak_of_the_cations": 0.223, "mean_atom_of_the_channel_faces": {"bonds_to_insulator_anions": 2.062, "bonds_to_insulator_cations": 0.0, "bonds_along_the_face": 0.0, "share_with_under_four_bonds": 0.0}, "largest_force_left_ev_angstrom": 0.267, "quench_ps": 14.1, "structure_from_learned_potential": {"lattice_angstrom": [[11.81, 0.0, 0.0], [0.0, 11.81, 0.0], [0.0, 0.0, 35.303]], "sites_fractional": [["In", 0.0167, 0.005, 0.3982], ["In", 0.2579, 0.2426, 0.4055], ["In", 0.0163, 0.4963, 0.4276], ["In", 0.2741, 0.7727, 0.4134], ["In", 0.503, 0.9849, 0.4207], ["In", 0.7692, 0.2822, 0.4207], ["In", 0.4708, 0.4541, 0.4157], ["In", 0.7727, 0.7691, 0.4211], ["P", 0.1237, 0.3817, 0.3766], ["P", 0.3918, 0.1117, 0.3729], ["P", 0.1428, 0.8691, 0.3672], ["P", 0.3798, 0.6183, 0.3782], ["P", 0.631, 0.3767, 0.3752], ["P", 0.8707, 0.1404, 0.3755], ["P", 0.6363, 0.8771, 0.378], ["P", 0.8888, 0.626, 0.3819], ["In", 0.0022, 0.257, 0.3335], ["In", 0.2597, 0.007, 0.3305], ["In", 0.9981, 0.7447, 0.3339], ["In", 0.2503, 0.5033, 0.3342], ["In", 0.5063, 0.2509, 0.3336], ["In", 0.7506, 0.005, 0.3343], ["In", 0.5048, 0.7507, 0.3357], ["In", 0.7573, 0.508, 0.336], ["P", 0.125, 0.125, 0.2927], ["P", 0.375, 0.375, 0.2927], ["P", 0.125, 0.625, 0.2927], ["P", 0.375, 0.875, 0.2927], ["P", 0.625, 0.125, 0.2927], ["P", 0.875, 0.375, 0.2927], ["P", 0.625, 0.625, 0.2927], ["P", 0.875, 0.875, 0.2927], ["In", 0.0, 0.0, 0.2509], ["In", 0.25, 0.25, 0.2509], ["In", 0.0, 0.5, 0.2509], ["In", 0.25, 0.75, 0.2509], ["In", 0.5, 0.0, 0.2509], ["In", 0.75, 0.25, 0.2509], ["In", 0.5, 0.5, 0.2509], ["In", 0.75, 0.75, 0.2509], ["P", 0.125, 0.375, 0.2091], ["P", 0.375, 0.125, 0.2091], ["P", 0.125, 0.875, 0.2091], ["P", 0.375, 0.625, 0.2091], ["P", 0.625, 0.375, 0.2091], ["P", 0.875, 0.125, 0.2091], ["P", 0.625, 0.875, 0.2091], ["P", 0.875, 0.625, 0.2091], ["In", 0.0, 0.25, 0.1673], ["In", 0.25, 0.0, 0.1673], ["In", 0.0, 0.75, 0.1673], ["In", 0.25, 0.5, 0.1673], ["In", 0.5, 0.25, 0.1673], ["In", 0.75, 0.0, 0.1673], ["In", 0.5, 0.75, 0.1673], ["In", 0.75, 0.5, 0.1673], ["P", 0.125, 0.125, 0.1254], ["P", 0.375, 0.375, 0.1254], ["P", 0.125, 0.625, 0.1254], ["P", 0.375, 0.875, 0.1254], ["P", 0.625, 0.125, 0.1254], ["P", 0.875, 0.375, 0.1254], ["P", 0.625, 0.625, 0.1254], ["P", 0.875, 0.875, 0.1254], ["In", 0.9939, 0.0081, 0.0832], ["In", 0.2547, 0.2499, 0.0831], ["In", 0.003, 0.4988, 0.0833], ["In", 0.2507, 0.7541, 0.0853], ["In", 0.5051, 0.996, 0.0799], ["In", 0.7541, 0.2444, 0.0822], ["In", 0.5038, 0.4996, 0.0825], ["In", 0.7479, 0.7519, 0.0832], ["P", 0.1407, 0.3851, 0.0418], ["P", 0.3808, 0.1319, 0.0378], ["P", 0.1377, 0.8937, 0.0455], ["P", 0.3808, 0.6365, 0.0437], ["P", 0.6416, 0.3798, 0.0389], ["P", 0.8732, 0.124, 0.0367], ["P", 0.64, 0.8746, 0.0354], ["P", 0.8772, 0.6285, 0.0424], ["In", 0.0114, 0.2612, 0.0012], ["In", 0.2302, 0.033, 0.998], ["In", 0.0123, 0.7639, 0.0097], ["In", 0.2345, 0.5424, 0.0016], ["In", 0.504, 0.269, 0.9982], ["In", 0.7903, 0.9685, 0.9861], ["In", 0.5191, 0.7319, 0.998], ["In", 0.7969, 0.4746, 0.9984], ["O", 0.1139, 0.4887, 0.8324], ["O", 0.8653, 0.7286, 0.7368], ["O", 0.785, 0.79, 0.6444], ["O", 0.975, 0.072, 0.4697], ["Ca", 0.8162, 0.8764, 0.7024], ["Ca", 0.7468, 0.199, 0.662], ["O", 0.7081, 0.2595, 0.4736], ["Ca", 0.6332, 0.5994, 0.8987], ["Ca", 0.7062, 0.7952, 0.5233], ["O", 0.1702, 0.7664, 0.4593], ["O", 0.3571, 0.879, 0.6452], ["O", 0.9531, 0.4154, 0.9787], ["O", 0.7857, 0.5276, 0.9398], ["O", 0.7274, 0.5731, 0.6669], ["Ca", 0.9405, 0.5604, 0.8381], ["Ca", 0.7888, 0.5557, 0.7328], ["Ca", 0.4843, 0.7414, 0.8308], ["O", 0.474, 0.8211, 0.9483], ["O", 0.6943, 0.9014, 0.9402], ["O", 0.147, 0.1083, 0.4263], ["Si", 0.3152, 0.7464, 0.6457], ["Ca", 0.4808, 0.0084, 0.6716], ["Ca", 0.0122, 0.0859, 0.8324], ["Ca", 0.7174, 0.5059, 0.4774], ["Ca", 0.7876, 0.9056, 0.8788], ["Ca", 0.4895, 0.2605, 0.4878], ["Ca", 0.8981, 0.5432, 0.5648], ["Ca", 0.7196, 0.299, 0.5693], ["Ca", 0.9993, 0.2723, 0.5969], ["O", 0.5698, 0.1579, 0.9586], ["Si", 0.6537, 0.492, 0.7996], ["Ca", 0.0662, 0.3267, 0.868], ["O", 0.5522, 0.4768, 0.5906], ["Si", 0.4409, 0.5116, 0.947], ["O", 0.6393, 0.0501, 0.6387], ["Ca", 0.5194, 0.3734, 0.8601], ["O", 0.9126, 0.6109, 0.6266], ["Ca", 0.2685, 0.8952, 0.807], ["O", 0.6257, 0.3552, 0.8072], ["O", 0.135, 0.1622, 0.5637], ["O", 0.5264, 0.8973, 0.7947], ["O", 0.8776, 0.7025, 0.5272], ["O", 0.2815, 0.4673, 0.5725], ["Si", 0.4453, 0.265, 0.6636], ["O", 0.1924, 0.0753, 0.4982], ["O", 0.3289, 0.7797, 0.8678], ["Ca", 0.9884, 0.0356, 0.5594], ["O", 0.5636, 0.2176, 0.5459], ["Ca", 0.4181, 0.3327, 0.5785], ["Ca", 0.2799, 0.7661, 0.9267], ["O", 0.0014, 0.9052, 0.67], ["Ca", 0.1965, 0.9325, 0.6879], ["Ca", 0.229, 0.5008, 0.6318], ["O", 0.4978, 0.0655, 0.4715], ["O", 0.1113, 0.1434, 0.9732], ["Ca", 0.9509, 0.2149, 0.7422], ["O", 0.8885, 0.0879, 0.6917], ["Si", 0.5721, 0.8731, 0.9213], ["O", 0.548, 0.5889, 0.9637], ["Ca", 0.1714, 0.3996, 0.5235], ["Si", 0.2598, 0.1448, 0.8314], ["O", 0.0706, 0.7044, 0.8914], ["O", 0.921, 0.8845, 0.432], ["Si", 0.5698, 0.9618, 0.7565], ["Ca", 0.9026, 0.4331, 0.662], ["O", 0.2229, 0.7096, 0.6121], ["O", 0.0926, 0.7996, 0.8229], ["Si", 0.8246, 0.1749, 0.9131], ["Ca", 0.3637, 0.6308, 0.5697], ["O", 0.7125, 0.4155, 0.8797], ["O", 0.5699, 0.3038, 0.68], ["O", 0.7156, 0.6379, 0.5938], ["Ca", 0.8098, 0.3027, 0.8263], ["O", 0.1784, 0.0767, 0.802], ["O", 0.5257, 0.9994, 0.9053], ["O", 0.9245, 0.0621, 0.6188], ["O", 0.491, 0.2008, 0.8868], ["O", 0.2345, 0.9535, 0.945], ["O", 0.99, 0.395, 0.5454], ["O", 0.891, 0.7539, 0.8482], ["O", 0.5884, 0.5689, 0.831], ["Ca", 0.1913, 0.2594, 0.6758], ["Ca", 0.3795, 0.7789, 0.7344], ["O", 0.9917, 0.8905, 0.5062], ["Si", 0.1782, 0.6654, 0.4902], ["Si", 0.9873, 0.7792, 0.5349], ["O", 0.3116, 0.2546, 0.5264], ["O", 0.308, 0.652, 0.5049], ["Ca", 0.3119, 0.1327, 0.7512], ["O", 0.918, 0.0056, 0.7812], ["Ca", 0.908, 0.2869, 0.5012], ["Si", 0.0184, 0.798, 0.8625], ["O", 0.9857, 0.8401, 0.5757], ["O", 0.8728, 0.4128, 0.4471], ["O", 0.9945, 0.9269, 0.8778], ["O", 0.3372, 0.0421, 0.5507], ["Si", 0.7862, 0.0439, 0.7859], ["O", 0.2893, 0.9455, 0.7407], ["Ca", 0.6469, 0.2976, 0.744], ["O", 0.5604, 0.6491, 0.5398], ["O", 0.5296, 0.0942, 0.7611], ["Si", 0.9812, 0.0415, 0.6608], ["O", 0.7399, 0.0139, 0.8279], ["O", 0.5383, 0.895, 0.7182], ["O", 0.3113, 0.2547, 0.8099], ["O", 0.4517, 0.1988, 0.6232], ["O", 0.9965, 0.2742, 0.8099], ["Ca", 0.487, 0.6635, 0.4789], ["O", 0.8071, 0.2971, 0.9343], ["O", 0.4193, 0.3924, 0.9689], ["O", 0.1067, 0.0959, 0.6631], ["O", 0.8643, 0.0766, 0.9413], ["O", 0.7815, 0.9431, 0.4844], ["Ca", 0.1574, 0.3571, 0.7867], ["O", 0.3741, 0.3249, 0.4375], ["O", 0.3717, 0.3816, 0.6547], ["O", 0.8243, 0.3221, 0.6201], ["O", 0.0821, 0.3847, 0.6425], ["O", 0.6824, 0.6981, 0.4644], ["O", 0.3348, 0.7155, 0.7902], ["Ca", 0.224, 0.6495, 0.837], ["Ca", 0.0387, 0.7606, 0.6307], ["Si", 0.2476, 0.1391, 0.5393], ["O", 0.9306, 0.8678, 0.9717], ["O", 0.1001, 0.7024, 0.5272], ["O", 0.7761, 0.1777, 0.7761], ["Ca", 0.931, 0.8145, 0.7852], ["Si", 0.5738, 0.1319, 0.9145], ["O", 0.1895, 0.1716, 0.8705], ["Ca", 0.5409, 0.0644, 0.8298], ["Ca", 0.3524, 0.9568, 0.4945], ["Si", 0.6318, 0.5603, 0.5662], ["Si", 0.8092, 0.4184, 0.9116], ["O", 0.1441, 0.2605, 0.7344], ["O", 0.6068, 0.7953, 0.8849], ["Ca", 0.7591, 0.9478, 0.6077], ["O", 0.3557, 0.0488, 0.8417], ["O", 0.5345, 0.4849, 0.4681], ["O", 0.8246, 0.3513, 0.7142], ["O", 0.8477, 0.1624, 0.5437], ["O", 0.9081, 0.1933, 0.8776], ["O", 0.4084, 0.8452, 0.4437], ["Ca", 0.6873, 0.0893, 0.5121], ["O", 0.1255, 0.546, 0.4725], ["O", 0.6207, 0.5085, 0.755], ["Si", 0.9112, 0.9452, 0.4736], ["O", 0.3213, 0.5819, 0.9509], ["Si", 0.1024, 0.1357, 0.4692], ["Si", 0.7825, 0.6567, 0.6356], ["O", 0.0869, 0.2663, 0.4772], ["O", 0.2452, 0.7356, 0.6855], ["O", 0.1161, 0.6555, 0.9782], ["O", 0.9313, 0.448, 0.8914], ["Ca", 0.3288, 0.0667, 0.9044], ["Ca", 0.0392, 0.9937, 0.9375], ["Ca", 0.5391, 0.5055, 0.6564], ["O", 0.7949, 0.5009, 0.8013], ["O", 0.7226, 0.4844, 0.5412], ["Ca", 0.5138, 0.0644, 0.5827], ["O", 0.4124, 0.6477, 0.6394], ["O", 0.7006, 0.1349, 0.8959], ["O", 0.3767, 0.1791, 0.6917], ["Ca", 0.9953, 0.5776, 0.9377], ["O", 0.65, 0.947, 0.5553], ["O", 0.7139, 0.9658, 0.755], ["O", 0.4718, 0.4992, 0.9026]]}, "structure_after_r2scan": {"lattice_angstrom": [[11.81, 0.0, 0.0], [0.0, 11.81, 0.0], [0.0, 0.0, 35.303]], "sites_fractional": [["In", 0.0027, 0.9933, 0.4007], ["In", 0.2447, 0.2337, 0.4081], ["In", 0.9976, 0.4793, 0.4285], ["In", 0.2569, 0.7623, 0.4157], ["In", 0.4855, 0.9755, 0.4225], ["In", 0.749, 0.2724, 0.4225], ["In", 0.4593, 0.4422, 0.4168], ["In", 0.7593, 0.7579, 0.422], ["P", 0.1159, 0.3753, 0.3775], ["P", 0.3827, 0.1078, 0.3744], ["P", 0.1342, 0.8653, 0.3684], ["P", 0.3731, 0.6134, 0.3801], ["P", 0.621, 0.3712, 0.3753], ["P", 0.8625, 0.1342, 0.3774], ["P", 0.6265, 0.8731, 0.3796], ["P", 0.8809, 0.6182, 0.3828], ["In", 0.9957, 0.25, 0.3343], ["In", 0.2534, 0.0014, 0.3311], ["In", 0.9924, 0.7387, 0.3346], ["In", 0.2457, 0.4986, 0.3351], ["In", 0.4993, 0.2443, 0.3338], ["In", 0.745, 0.9995, 0.335], ["In", 0.4989, 0.7452, 0.3366], ["In", 0.7521, 0.5027, 0.3365], ["P", 0.125, 0.125, 0.2927], ["P", 0.375, 0.375, 0.2927], ["P", 0.125, 0.625, 0.2927], ["P", 0.375, 0.875, 0.2927], ["P", 0.625, 0.125, 0.2927], ["P", 0.875, 0.375, 0.2927], ["P", 0.625, 0.625, 0.2927], ["P", 0.875, 0.875, 0.2927], ["In", 0.0, 0.0, 0.2509], ["In", 0.25, 0.25, 0.2509], ["In", 0.0, 0.5, 0.2509], ["In", 0.25, 0.75, 0.2509], ["In", 0.5, 0.0, 0.2509], ["In", 0.75, 0.25, 0.2509], ["In", 0.5, 0.5, 0.2509], ["In", 0.75, 0.75, 0.2509], ["P", 0.125, 0.375, 0.2091], ["P", 0.375, 0.125, 0.2091], ["P", 0.125, 0.875, 0.2091], ["P", 0.375, 0.625, 0.2091], ["P", 0.625, 0.375, 0.2091], ["P", 0.875, 0.125, 0.2091], ["P", 0.625, 0.875, 0.2091], ["P", 0.875, 0.625, 0.2091], ["In", 0.0, 0.25, 0.1673], ["In", 0.25, 0.0, 0.1673], ["In", 0.0, 0.75, 0.1673], ["In", 0.25, 0.5, 0.1673], ["In", 0.5, 0.25, 0.1673], ["In", 0.75, 0.0, 0.1673], ["In", 0.5, 0.75, 0.1673], ["In", 0.75, 0.5, 0.1673], ["P", 0.125, 0.125, 0.1254], ["P", 0.375, 0.375, 0.1254], ["P", 0.125, 0.625, 0.1254], ["P", 0.375, 0.875, 0.1254], ["P", 0.625, 0.125, 0.1254], ["P", 0.875, 0.375, 0.1254], ["P", 0.625, 0.625, 0.1254], ["P", 0.875, 0.875, 0.1254], ["In", 0.9907, 0.0095, 0.0832], ["In", 0.2515, 0.2506, 0.0831], ["In", 0.9992, 0.4998, 0.0831], ["In", 0.2484, 0.7552, 0.0858], ["In", 0.5014, 0.997, 0.08], ["In", 0.7522, 0.2448, 0.0824], ["In", 0.5009, 0.5001, 0.0825], ["In", 0.7458, 0.7526, 0.0831], ["P", 0.1293, 0.3788, 0.042], ["P", 0.3678, 0.1236, 0.0385], ["P", 0.1285, 0.8868, 0.046], ["P", 0.3677, 0.6296, 0.0447], ["P", 0.6309, 0.3737, 0.0395], ["P", 0.863, 0.118, 0.0375], ["P", 0.6293, 0.8698, 0.0358], ["P", 0.8675, 0.6229, 0.0422], ["In", 0.9971, 0.2543, 0.0017], ["In", 0.2125, 0.0254, 0.9978], ["In", 0.0009, 0.7593, 0.0093], ["In", 0.2173, 0.5367, 0.0024], ["In", 0.4869, 0.2635, 0.0005], ["In", 0.773, 0.959, 0.9857], ["In", 0.5047, 0.7252, 0.9998], ["In", 0.7824, 0.4681, 0.9987], ["O", 0.0787, 0.4784, 0.8311], ["O", 0.8274, 0.7185, 0.7361], ["O", 0.7585, 0.7738, 0.6468], ["O", 0.9641, 0.0526, 0.4721], ["Ca", 0.7583, 0.8613, 0.7051], ["Ca", 0.6933, 0.1841, 0.6608], ["O", 0.6906, 0.243, 0.476], ["Ca", 0.6048, 0.5872, 0.8995], ["Ca", 0.6875, 0.78, 0.5248], ["O", 0.1333, 0.7325, 0.4545], ["O", 0.3136, 0.8586, 0.6548], ["O", 0.9381, 0.4083, 0.9796], ["O", 0.7635, 0.5201, 0.9405], ["O", 0.6765, 0.5645, 0.6684], ["Ca", 0.906, 0.5536, 0.8382], ["Ca", 0.7487, 0.5476, 0.734], ["Ca", 0.4502, 0.7263, 0.8312], ["O", 0.4539, 0.8134, 0.951], ["O", 0.6739, 0.892, 0.94], ["O", 0.136, 0.0945, 0.4281], ["Si", 0.2667, 0.7281, 0.6516], ["Ca", 0.4363, 0.9906, 0.6768], ["Ca", 0.9744, 0.0741, 0.8327], ["Ca", 0.7048, 0.4995, 0.4806], ["Ca", 0.7495, 0.8928, 0.8735], ["Ca", 0.476, 0.2486, 0.4891], ["Ca", 0.865, 0.525, 0.5683], ["Ca", 0.7047, 0.2851, 0.5653], ["Ca", 0.9613, 0.2476, 0.5979], ["O", 0.5356, 0.1501, 0.9593], ["Si", 0.6165, 0.4783, 0.8014], ["Ca", 0.0338, 0.3169, 0.8669], ["O", 0.499, 0.4934, 0.5928], ["Si", 0.422, 0.5038, 0.9515], ["O", 0.5957, 0.0253, 0.6424], ["Ca", 0.4885, 0.3639, 0.8621], ["O", 0.8694, 0.5879, 0.6303], ["Ca", 0.2431, 0.8834, 0.8055], ["O", 0.5894, 0.341, 0.8089], ["O", 0.1049, 0.1397, 0.5647], ["O", 0.4853, 0.8899, 0.7987], ["O", 0.8599, 0.6809, 0.5292], ["O", 0.2464, 0.4493, 0.5715], ["Si", 0.4048, 0.2534, 0.6647], ["O", 0.1807, 0.0568, 0.5], ["O", 0.2998, 0.7542, 0.8693], ["Ca", 0.9605, 0.0084, 0.5633], ["O", 0.542, 0.2069, 0.5479], ["Ca", 0.3911, 0.3242, 0.5793], ["Ca", 0.2639, 0.7586, 0.9287], ["O", 0.9473, 0.9029, 0.6795], ["Ca", 0.1497, 0.9244, 0.6884], ["Ca", 0.1893, 0.486, 0.6298], ["O", 0.4862, 0.0534, 0.4742], ["O", 0.0968, 0.1373, 0.9733], ["Ca", 0.9087, 0.2115, 0.7423], ["O", 0.8427, 0.0976, 0.6914], ["Si", 0.5495, 0.8636, 0.9226], ["O", 0.5316, 0.5803, 0.9664], ["Ca", 0.1367, 0.3759, 0.5259], ["Si", 0.219, 0.129, 0.832], ["O", 0.0177, 0.6862, 0.8874], ["O", 0.9065, 0.8713, 0.4342], ["Si", 0.5263, 0.9469, 0.7591], ["Ca", 0.8646, 0.4133, 0.6628], ["O", 0.2327, 0.6755, 0.6105], ["O", 0.0654, 0.7938, 0.8229], ["Si", 0.7984, 0.1685, 0.9161], ["Ca", 0.3329, 0.6088, 0.5625], ["O", 0.6831, 0.4051, 0.8813], ["O", 0.5256, 0.2933, 0.6838], ["O", 0.6788, 0.6361, 0.5949], ["Ca", 0.7738, 0.289, 0.8273], ["O", 0.1403, 0.0577, 0.8028], ["O", 0.4996, 0.9884, 0.9069], ["O", 0.8791, 0.0341, 0.6203], ["O", 0.4647, 0.1883, 0.8869], ["O", 0.2119, 0.9456, 0.9451], ["O", 0.947, 0.3722, 0.5469], ["O", 0.8557, 0.7517, 0.8406], ["O", 0.5498, 0.552, 0.8336], ["Ca", 0.1499, 0.2464, 0.6755], ["Ca", 0.3448, 0.7564, 0.7312], ["O", 0.9757, 0.8695, 0.5094], ["Si", 0.1533, 0.6419, 0.4881], ["Si", 0.9719, 0.7554, 0.5373], ["O", 0.2856, 0.2374, 0.5305], ["O", 0.2868, 0.6357, 0.4993], ["Ca", 0.2685, 0.1196, 0.7509], ["O", 0.8753, 0.9934, 0.7833], ["Ca", 0.8884, 0.2583, 0.5004], ["Si", 0.9793, 0.7889, 0.8595], ["O", 0.9708, 0.8104, 0.5791], ["O", 0.854, 0.3984, 0.4491], ["O", 0.9559, 0.9143, 0.8779], ["O", 0.3128, 0.0259, 0.5559], ["Si", 0.7451, 0.0368, 0.7866], ["O", 0.2528, 0.929, 0.7399], ["Ca", 0.6129, 0.2941, 0.7444], ["O", 0.5331, 0.6461, 0.5382], ["O", 0.4799, 0.0777, 0.7606], ["Si", 0.932, 0.0334, 0.6634], ["O", 0.6965, 0.0202, 0.8292], ["O", 0.503, 0.8727, 0.7215], ["O", 0.2673, 0.2401, 0.8106], ["O", 0.4247, 0.1928, 0.624], ["O", 0.9599, 0.2612, 0.81], ["Ca", 0.4708, 0.6551, 0.4762], ["O", 0.7794, 0.2918, 0.9368], ["O", 0.3936, 0.3934, 0.9776], ["O", 0.0589, 0.0861, 0.662], ["O", 0.8441, 0.0775, 0.946], ["O", 0.7693, 0.9273, 0.4881], ["Ca", 0.119, 0.3461, 0.7856], ["O", 0.3619, 0.3151, 0.4401], ["O", 0.3293, 0.3684, 0.6555], ["O", 0.785, 0.3014, 0.6208], ["O", 0.0418, 0.3687, 0.6413], ["O", 0.6678, 0.6886, 0.4654], ["O", 0.3022, 0.7032, 0.7892], ["Ca", 0.1879, 0.6397, 0.8357], ["Ca", 0.9802, 0.7505, 0.6415], ["Si", 0.2226, 0.1207, 0.5423], ["O", 0.9185, 0.8667, 0.9731], ["O", 0.0854, 0.6816, 0.5272], ["O", 0.7377, 0.1694, 0.7751], ["Ca", 0.9199, 0.8083, 0.7784], ["Si", 0.5467, 0.1206, 0.9155], ["O", 0.1495, 0.1555, 0.8715], ["Ca", 0.4996, 0.0665, 0.8287], ["Ca", 0.3483, 0.9463, 0.4999], ["Si", 0.5937, 0.5584, 0.5679], ["Si", 0.7822, 0.4099, 0.9122], ["O", 0.1051, 0.2447, 0.7345], ["O", 0.5787, 0.7827, 0.8864], ["Ca", 0.7153, 0.9265, 0.6099], ["O", 0.3183, 0.0379, 0.8435], ["O", 0.5241, 0.4755, 0.4688], ["O", 0.7893, 0.3544, 0.7179], ["O", 0.8261, 0.1403, 0.5451], ["O", 0.8805, 0.1851, 0.8802], ["O", 0.3879, 0.8384, 0.4467], ["Ca", 0.6646, 0.07, 0.5133], ["O", 0.0997, 0.5181, 0.4755], ["O", 0.581, 0.4966, 0.7572], ["Si", 0.8986, 0.927, 0.4764], ["O", 0.3055, 0.5788, 0.9532], ["Si", 0.091, 0.1172, 0.4712], ["Si", 0.7416, 0.6413, 0.6376], ["O", 0.0709, 0.2474, 0.4792], ["O", 0.146, 0.733, 0.6755], ["O", 0.0989, 0.6482, 0.9771], ["O", 0.903, 0.4375, 0.8915], ["Ca", 0.3004, 0.0657, 0.9054], ["Ca", 0.0166, 0.9915, 0.9351], ["Ca", 0.4885, 0.501, 0.6639], ["O", 0.7564, 0.4885, 0.8035], ["O", 0.6836, 0.4753, 0.5454], ["Ca", 0.4867, 0.0565, 0.5853], ["O", 0.3572, 0.6403, 0.6719], ["O", 0.6758, 0.1247, 0.8997], ["O", 0.3322, 0.1644, 0.6907], ["Ca", 0.9727, 0.568, 0.937], ["O", 0.6157, 0.9313, 0.5557], ["O", 0.6697, 0.9566, 0.7576], ["O", 0.4515, 0.4783, 0.9081]]}, "definitions": "The barrier for holes is the channel's valence edge less the insulator's, and that for electrons is the insulator's conduction edge less the channel's. By our own rule, the glass's valence edge passes over one filled level for every 20 anions, which in oxides usually puts it 0.2 to 0.7 eV under the highest, and with nitrogen can put it further. Its conduction edge passes over up to as many empty levels that are spread over fewer than ten atoms.", "run_times": ["r²SCAN and HSE06 on the channel's crystal in our DFT code (8 atoms): 28 s on 16 vCPUs (AMD EPYC).", "melt, quench and vibrations of the glass with PET-MAD, 6 runs (115 atoms): 1,193 to 2,113 s each on 4 vCPUs (Intel Xeon).", "r²SCAN relaxation of the glass in our DFT code, 6 runs (115 atoms): 186 to 749 s each on 16 vCPUs (AMD EPYC).", "levels of the glass in our DFT code, once with HSE06 and twice with dielectric-dependent PBE0, 6 runs (115 atoms): 310 to 515 s each on 16 vCPUs (AMD EPYC).", "melt and quench of the insulator on the channel with PET-MAD, 10 runs (254 atoms): 796 to 2,909 s each on 16 vCPUs (AMD EPYC, Intel Xeon).", "r²SCAN relaxation of the stack in our DFT code, 10 runs (254 atoms): 269 to 542 s each on 16 vCPUs (AMD EPYC, Intel Xeon)."]}